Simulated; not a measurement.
{"formula": "La2Ga3Si", "space_group": "Fmmm", "property": "orbital make-up of the electronic states", "method": {"name": "r²SCAN, with Löwdin's projections of the states", "program": "our DFT code", "known_error": "In our tests on 61 crystals, our DFT code and VASP agreed within 0.05 eV on a centre and 1 point on a share nine times in ten, but another choice of orbitals often changes a share by 10 to 60% of itself, and typically moves a centre by 0.1 eV, or by 0.3 for an early metal's d and 0.7 for a metal's p."}, "notes": ["Our DFT code projects the states on free atoms' orbitals, made orthogonal by Löwdin's method, and our own script averages over energy, so counts and shares are approximate.", "A shell's centre is the mean energy of the middle 80% of its filled states, over all its element's atoms, and its marks are the means around their 10% and 90% points. Its count includes its share of the bonds, so a formally empty shell has one too.", "Energies are from the Fermi level, and states are counted down to −12 eV, or −17 for La 5d, Ga 4s, Ga 4p and Si 3p. A shell may have gaps between its marks, so its centre is a mean and needn't be a level. Weight in a distant band can pull a mark far out, and the centre too.", "Densities of states are of both spins, and are converged to about 5%, except beside narrow peaks and in dips. Those at the Fermi level are averaged over about 0.1 eV, so beside a steep edge they take in its tail.", "The rest of the states lies in shells that aren't named, such as most elements' outer s, or in no orbital, as between the atoms. Most metals' empty p shells aren't projected on, so their neighbours' counts and shares take in part of that weight.", "The d shell of La is wide enough to take in part of the neighbours' states, so its weight in the filled states and at the Fermi level can be too high.", "The f shell of La is empty in the free atom, so its count is mixed in from other states, and its weight in the filled states and at the Fermi level depends much on the projection."], "values": {"filled_shells": {"La 5d": {"electrons_per_atom": 2.1, "centre_eV": -1.9, "lower_mark_eV": -7.0, "upper_mark_eV": -0.3}, "La 4f": {"electrons_per_atom": 0.1, "centre_eV": -1.75, "lower_mark_eV": -5.4, "upper_mark_eV": -0.2}, "Ga 4s": {"electrons_per_atom": 1.0, "centre_eV": -7.1, "lower_mark_eV": -9.4, "upper_mark_eV": -3.7}, "Ga 4p": {"electrons_per_atom": 2.2, "centre_eV": -2.72, "lower_mark_eV": -7.4, "upper_mark_eV": -0.7}, "Si 3p": {"electrons_per_atom": 2.8, "centre_eV": -3.0, "lower_mark_eV": -6.8, "upper_mark_eV": -1.3}}, "states_at_the_fermi_level_per_eV_per_atom": 0.37, "mean_states_per_eV_per_atom_in_ranges_from_the_fermi_level": {"−1.5 to 0 eV": 0.57, "−0.3 to 0 eV": 0.41, "0 to 0.3 eV": 0.31, "0 to 1.5 eV": 0.48}, "shares_at_the_fermi_level_percent": {"La 5d": 65, "Ga 4p": 20, "La 4f": 6, "Si 3p": 5, "Ga 4s": 1, "the rest": 4}, "states_at_the_fermi_level_per_eV_per_atom_of_its_element": {"La 5d": 0.72, "La 4f": 0.062, "Ga 4s": 0.008, "Ga 4p": 0.15, "Si 3p": 0.1}}, "structure": {"cell": {"a": 8.439, "b": 9.001, "c": 14.631}, "sites": [["La", "8f", 0.25, 0.25, 0.25], ["La", "8h", 0, 0.2473, 0], ["Ga", "8i", 0, 0, 0.3324], ["Ga", "16n", 0.2489, 0, 0.084], ["Si", "8i", 0, 0, 0.167]], "relaxed_in": "r²SCAN", "starting_structure": "a calculated one from the Alexandria database"}, "ground_state": {"method": "r²SCAN", "program": "our DFT code", "energy_above_hull_meV_per_atom": 0, "magnetic_order": "none"}, "notes_on_the_results": {"notes": ["Within 1.5 eV of the Fermi level the density of states, per eV and atom and averaged over about 0.1 eV, is highest (0.99) at +1.20 eV. Within 1.5 eV of the Fermi level it is lowest (0.17) at +0.55 eV."]}, "run_times": {"this_property": ["Our DFT code, r²SCAN single point with density of states (12 atoms, 6×6×6 k-mesh, 12×12×12 k-mesh for the density of states): 40 s on 16 vCPUs (AMD EPYC)."]}}